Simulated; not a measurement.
{"formula": "Y8AgIn3", "space_group": "P6_3mc", "property": "electric field gradients and quadrupole couplings", "method": {"name": "r²SCAN", "program": "dft", "known_error": "In our tests on 74 crystals, none a known magnet or with a U, 83 quadrupole couplings lay typically 10% from the measured ones, but small ones can be far off, and in four salts with nearly degenerate d orbitals Fe's Mössbauer splittings were mostly 1.6 to 3 times too large."}, "notes": ["The gradients are for atoms at rest. Vzz is the tensor's principal value of largest size. A coupling is the size of eQVzz/h, for the isotope's tabulated quadrupole moment Q (Stone, IAEA, INDC(NDS)-0833, 2021). A site's number counts its element's sites in the structure's order.", "Spin–orbit coupling is left out, which can move the gradients at and beside In. In our tests it moved some heavy elements' by next to nothing, and Bi's in Bi₂Se₃ by over half.", "The gradients are those of the magnetic state, whose order, uneven filling of the orbitals or slight distortion can give a site a gradient or an asymmetry that the structure's symmetry forbids. Where it makes a site's atoms differ, the largest is given. An NQR line leaves out the hyperfine field of that order, which would split it.", "The remaining notes are on the crystal's structure and ground state.", "r²SCAN can give a metal moments that are too large, or that the real one lacks, and can choose the wrong order."], "caution": "Some of these results are doubtful; see the notes after them.", "values": {"sites": {"Y1": {"Vzz_1e21_V_per_m2": -2.84, "asymmetry": 0.03}, "Y2": {"Vzz_1e21_V_per_m2": 0.29, "asymmetry": 0.07}, "Y3": {"Vzz_1e21_V_per_m2": -4.51, "asymmetry": 0.65}, "Y4": {"Vzz_1e21_V_per_m2": -4.39, "asymmetry": 0.67}, "Ag": {"Vzz_1e21_V_per_m2": 5.13, "asymmetry": 0.01}, "In": {"Vzz_1e21_V_per_m2": -3.77, "asymmetry": 0.95, "isotope": "115In", "quadrupole_coupling_size_MHz": 70.4, "highest_NQR_line_MHz": 10.8}}}, "structure": {"cell": {"a": 10.662, "c": 6.889}, "sites": [["Y", "2a", 0, 0, 0], ["Y", "2b", "1/3", "2/3", 0.1297], ["Y", "6c", 0.171, 0.829, 0.7635], ["Y", "6c", 0.4769, 0.5231, 0.4793], ["Ag", "2b", "1/3", "2/3", 0.7135], ["In", "6c", 0.1656, 0.8344, 0.2431]], "relaxed_in": "r²SCAN", "starting_structure": "a guess, made by putting other elements into another crystal's structure, and relaxing or resizing it with learned potentials"}, "ground_state": {"method": "r²SCAN", "program": "dft", "energy_above_hull_meV_per_atom": 0, "magnetic_order": "antiferromagnetic"}, "notes_on_the_results": {"notes": ["By Löwdin's projections, In's p orbital along the axis of Vzz holds 0.98 electrons, and the two across it 0.91 each on average. These counts move charge from anions to cations, so they compare only between sites with like neighbours, and to about 0.03 electron. In our tests an imbalance of under 0.2 electron followed the gradient poorly.", "At Y1, Y2, Y3, Y4 and Ag, a coarser mesh of k-points may change the gradient by up to a quarter, or by 0.04 × 10²¹ V/m² where it is small.", "Where the asymmetry is near 1, Vzz's sign and axis say little."]}, "run_times": {"this_property": ["r²SCAN single point with electric field gradients, 2 runs (48 atoms, spin-polarised): 26 min (40 k-points) and 33 min (80 k-points) on 16 vCPUs (Intel Xeon).", "r²SCAN single point (48 atoms, 126 k-points, spin-polarised): 82 min on 16 vCPUs (Intel Xeon).", "Together these used 38 vCPU-hours."]}}